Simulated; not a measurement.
{"formula": "Tl2SrMnF6", "space_group": "Pmmn", "property": "Bader charges", "method": {"name": "r²SCAN+U (U = 1.7 eV on Mn), with Bader's analysis of the density", "program": "our DFT code", "known_error": "In our tests on over 100 crystals, our DFT code's and VASP's mean charges of an element differed by 0.01 e in the median, and by about 0.3 e at most, in perchlorates, where our DFT code's match a calculation with all the electrons."}, "notes": ["A Bader charge is not an oxidation state: in a salt it's usually smaller, and in an alloy it also counts how the atoms share the space.", "Our own script averages the atoms' charges, and gives any maximum of the density on a bond between two like atoms of a non-metal or metalloid to those atoms.", "The values leave out spin–orbit coupling.", "The remaining notes are on the crystal's structure and ground state.", "In our tests on five chlorides and bromides, the gap in r²SCAN with a U was up to 1.5 eV too narrow. We have tested no fluoride, whose gap may be several eV too narrow.", "With spin–orbit coupling a gap in r²SCAN+U is usually too narrow, so it needn't be nearer the real one than the gap without.", "r²SCAN+U can choose the wrong magnetic order, or give one to a crystal that really has none."], "caution": "The crystal's structure or ground state is in some doubt; see the notes after the results.", "structure": {"origin_choice": 2, "cell": {"a": 6.142, "b": 8.892, "c": 6.599}, "sites": [["Tl", "4e", 0.25, 0.0298, 0.2029], ["Sr", "2a", 0.25, 0.25, 0.7171], ["Mn", "2b", 0.25, 0.75, 0.7697], ["F", "4e", 0.25, 0.5122, 0.7984], ["F", "4f", 0.0062, 0.25, 0.008], ["F", "4f", 0.4981, 0.25, 0.4426]], "relaxed_in": "r²SCAN+U (U = 1.7 eV on Mn)", "starting_structure": "a calculated one from the Alexandria database"}, "values": {"mean_charges_e": {"Tl": 0.85, "Sr": 1.7, "Mn": 1.65, "F": -0.84}, "mean_basin_volumes_Å3": {"Tl": 30.0, "Sr": 16.9, "Mn": 9.8, "F": 15.6}}, "ground_state": {"method": "r²SCAN+U", "program": "our DFT code", "energy_above_hull_meV_per_atom": 56, "magnetic_order": "ferromagnetic", "kind_of_order_is_decided_in_this_method": false}, "notes_on_the_results": {"notes": ["The remaining notes are on the crystal's structure and ground state.", "The magnetic order is undecided, since the lowest states are too close to rank with confidence."]}, "run_times": {"this_property": ["Our DFT code, r²SCAN+U single point with Bader charges (20 atoms, 96 k-points, spin-polarised): 39 s on 16 vCPUs (Intel Xeon)."]}}